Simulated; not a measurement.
{"formula": "Sc2Ti3Ge4", "space_group": "P2_1/c", "property": "magnetic ground state among collinear orders", "method": {"name": "r²SCAN", "program": "dft", "known_error": "On metals with no moment on V to Ni or in an f shell in our tests, it told rightly whether a magnet has a net moment or is an antiferromagnet in 4 of 7, gave moments to 7 of 18 that have no magnetic order, and made weak magnets' moments several times too large. Its competing phases and elements may have used any of our builds. Put on one zero, their energies agreed within 0.13 meV per atom in nine of ten, but about one magnetic run in fifty ended in another state."}, "notes": ["The moments are spins alone, and a site's is that within a sphere whose radius is about 0.4 of its atom's shortest bond.", "A label such as Ti1 counts that element's sites, in the structure's order.", "The polarisation is averaged over about 0.1 eV."], "caution": "Some of these results are doubtful; see the notes after them.", "structure": {"cell": {"a": 6.981, "b": 6.984, "c": 6.785, "beta": 109.83}, "sites": [["Sc", "4e", 0.3106, 0.1733, 0.44], ["Ti", "2a", 0, 0, 0], ["Ti", "4e", 0.2476, 0.6748, 0.2543], ["Ge", "4e", 0.0113, 0.1328, 0.6375], ["Ge", "4e", 0.4185, 0.5362, 0.6514]], "relaxed_in": "r²SCAN", "starting_structure": "a calculated one from the Alexandria database"}, "values": {"magnetic_order": "ferromagnetic", "kind_of_order_is_decided_in_this_method": true, "net_moment_μB_per_formula_unit": 1.64, "magnetisation_T": 0.12, "site_moments_μB": {"Sc": 0.09, "Ti1": 0.5, "Ti2": 0.27, "Ge1": -0.03, "Ge2": -0.03}, "spin_polarisation_at_fermi_level_percent": 1, "list_of_orders": [{"order": "parallel spins", "energy_meV_per_magnetic_atom": 0}, {"order": "spins opposed in none of the Ti1–Ti1 pairs at 4.87 Å and half at 6.98 Å (0.3 μB on only 1/3 of the Ti)", "energy_meV_per_magnetic_atom": 5.7}, {"order": "spins opposed in all of the Ti1–Ti2 pairs at 3.04 Å, all of the Ti1–Ti1 pairs at 4.87 Å and half at 6.98 Å (0.2 μB on only 1/3 of the Ti)", "energy_meV_per_magnetic_atom": 6.1}]}, "ground_state": {"method": "r²SCAN", "program": "dft", "energy_above_hull_meV_per_atom": 0}, "notes_on_the_results": {"notes": ["By their coarse meshes of k-points, the list's energies can be several meV off.", "DFT often gives a metal weak moments that the real one lacks, so this one's may not be real.", "This is the lowest state found from ten collinear starts. The list's distances and energies, per Ti, are from rougher runs with fewer k-points, on the structure relaxed from parallel spins. With the two compared states relaxed and with the full k-points, the best other state lies 4.8 meV per Ti higher. The list leaves out further states, from +6.3 up."]}}